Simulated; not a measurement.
{"formula": "BaCaPd8B2", "space_group": "P6/mmm", "property": "relaxed structure and formation energy", "method": {"name": "r²SCAN", "program": "dft", "known_error": "On alloys and other crystals with few anions or none in our tests, it missed measured formation enthalpies by 0.05 eV per atom and volumes by 1.5% on average. Its competing phases and elements may have used any of our builds. Put on one zero, their energies agreed within 0.13 meV per atom in nine of ten, but about one magnetic run in fifty ended in another state."}, "notes": ["A learned potential took the relaxation's first steps, and DFT finished it. No distortion of lower symmetry was looked for, except any that an order of spins or orbitals brings, so the crystal may be unstable against one.", "The hull is built from a list of measured and predicted phases of these elements, in the same method. Most of those were relaxed by a learned potential and then loosely by DFT, which in a few left the potential's cell as it was.", "In our tests the cohesive energies of 22 transition metals missed by 0.4 eV per atom on average, and a compound carries its elements' errors in proportion.", "The states at the Fermi level are averaged over about 0.1 eV.", "A label such as Pd1 counts that element's sites, in the structure's order.", "Our list of phases has no other structure of this formula, so none was compared."], "structure": {"cell": {"a": 5.535, "c": 7.528}, "sites": [["Ba", "1a", 0, 0, 0], ["Ca", "1b", 0, 0, 0.5], ["Pd", "2c", "1/3", "2/3", 0], ["Pd", "6i", 0.5, 0, 0.3084], ["B", "2d", "1/3", "2/3", 0.5]], "relaxed_in": "r²SCAN", "before_relaxation": {"source": "a guess, made by putting other elements into another crystal's structure, and relaxing or resizing it with learned potentials", "space_group": "P6/mmm", "cell": {"a": 5.566, "c": 7.465}, "sites": [["Ba", "1a", 0, 0, 0], ["Ca", "1b", 0, 0, 0.5], ["Pd", "2c", "1/3", "2/3", 0], ["Pd", "6i", 0.5, 0, 0.3088], ["B", "2d", "1/3", "2/3", 0.5]]}}, "values": {"formation_energy_eV_per_atom": -0.563, "energy_above_hull_meV_per_atom": 0, "cohesive_energy_eV_per_atom": 4.67, "band_gap_eV": 0.0, "states_at_fermi_level_per_eV_per_atom": 0.31, "unenhanced_sommerfeld_coefficient_mJ_per_K2_per_mol_of_atoms": 0.72, "density_g_per_cm3": 8.73, "volume_Å3_per_atom": 16.65, "magnetic_order": "none", "dimensions_of_bonding": 3, "is_polar": false, "nearest_neighbours_Å": {"Pd–B": 2.15, "Pd–Pd": 2.77, "Ca–Pd": 3.12, "Ba–Pd": 3.2}, "neighbours": {"Ba": "18 Pd (6 at 3.20 and 12 at 3.61 Å) and 2 Ca at 3.76 Å", "Ca": "12 Pd at 3.12 Å, 6 B at 3.20 Å and 2 Ba at 3.76 Å", "Pd1": "9 Pd (6 at 2.82 and 3 at 3.20 Å) and 3 Ba at 3.20 Å", "Pd2": "2 B at 2.15 Å (96° apart), 7 Pd (4 at 2.77, 2 at 2.82 and 1 at 2.88 Å), 2 Ca at 3.12 Å and 2 Ba at 3.61 Å", "B": "6 Pd at 2.15 Å and 3 Ca at 3.20 Å"}, "lowest_mixture_of_other_formulas": [{"formula": "BaPd4B", "space_group": "Pnma", "share_of_atoms": 0.5, "formation_energy_eV_per_atom": -0.524, "structure_is_from": "the Materials Project"}, {"formula": "Ca2Pd6B", "space_group": "Fm-3m", "share_of_atoms": 0.375, "formation_energy_eV_per_atom": -0.699, "structure_is_from": "Alexandria"}, {"formula": "Pd2B", "space_group": "Pnnm", "share_of_atoms": 0.125, "formation_energy_eV_per_atom": -0.277, "structure_is_from": "the Materials Project"}], "energy_above_that_mixture_meV_per_atom": -4}, "notes_on_the_results": {"notes": ["The formation energy is relative to bcc Ba, fcc Ca, fcc Pd (ferromagnetic in r²SCAN, unlike the real metal; the moments lower that metal by about 10 meV per Pd atom) and α-rhombohedral B.", "The relaxed crystal is itself among the listed phases, one built by analogy with a form of BaCaPt₈B₂.", "No lower state came from starting with parallel or opposed spins."]}, "run_times": {"relaxation_and_ground_state": ["The learned potential PET-MAD, first guess at the structure, which DFT may not use (12 atoms): 13 s on 4 vCPUs (AMD EPYC).", "r²SCAN single point, 10 runs (12 atoms): from 9 s (245 k-points, light settings) to 19 s (245 k-points, spin-polarised, light settings) on 4 vCPUs (AMD EPYC), summing to 2.1 min.", "r²SCAN single point, 4 runs (24 atoms, spin-polarised, light settings): from 14 s (147 k-points) to 27 s (120 k-points) on 16 vCPUs (AMD EPYC), summing to 78 s.", "r²SCAN relaxation, 2 runs (12 atoms): 10 s (245 k-points, 7 steps) and 12 s (567 k-points, 4 steps) on 16 vCPUs (AMD EPYC).", "r²SCAN single point with band energies (12 atoms, 294 k-points, bands at 109 k-points): 12 s on 16 vCPUs (AMD EPYC).", "Together these used 39 vCPU-minutes."]}}